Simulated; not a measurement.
{"formula": "Ba2YTaO6", "space_group": "Fm-3m", "property": "the electronic and static permittivities, Born charges and optical vibrations at Γ", "method": {"name": "the dielectric response, starting from the crystal as relaxed in r²SCAN+D3", "program": "our DFT code", "run_in": "r²SCAN+D3", "as_run": ["Our DFT code calculated the response to a field and the vibrations at Γ by perturbation theory in r²SCAN+D3, for the relaxed crystal."], "by_quantity": ["birefringence: r²SCAN+D3, of the electrons alone, at long wavelengths; in size", "refractive index: r²SCAN+D3, of the electrons alone, at long wavelengths"], "in_general": "Perturbation theory gives the electronic permittivity and, except in most magnets, the Born charges. Where it can't take the ground state's functional, another stands in. Harmonic vibrations give the ions' part. Against measurements, r²SCAN's electronic permittivity was typically 5% off (HSE06's 2%), at worst 31% high or 66% low, and the top frequency 3%. Across 120 crystals, r²SCAN's static permittivity was typically 4% off below 20, and 21% above. Our DFT code gives the electrons' response and force constants. A repeat uses VASP. Our own scripts take slopes where runs give only forces or Berry phases, impose symmetry and sum rules, find the modes, and apply Gonze and Lee's formulas."}, "notes": ["Our DFT code calculated the response to a field and the vibrations at Γ by perturbation theory in r²SCAN+D3, for the relaxed crystal."], "caution": "Some of these results are doubtful; see the notes after them.", "structure": {"cell": {"a": 8.436}, "sites": [["Ba", "8c", 0.25, 0.25, 0.25], ["Y", "4a", 0, 0, 0], ["Ta", "4b", 0.5, 0.5, 0.5], ["O", "24e", 0.2641, 0, 0]], "relaxed_in": "r²SCAN+D3", "starting_structure": "a calculated one from the Materials Project"}, "values": {"electronic_permittivity": 4.26, "static_permittivity": null, "refractive_index": 2.064, "birefringence": 0, "lowest_optical_vibration_at_Γ_in_cm⁻¹": -78, "highest_vibration_at_Γ_without_the_longitudinal_shift_in_cm⁻¹": 835, "highest_vibration_at_Γ_with_the_longitudinal_shift_in_cm⁻¹": 835}, "notes_on_the_results": {"notes": ["Electronic permittivity ε∞, with the ions held: 4.26. Well below the gap and above the vibrations, the mean gives a refractive index of 2.064.", "Born charges in e, as means over directions: Ba +2.73, Y +4.63, Ta +6.62, O −2.78 (principal values −4.46, −1.95 and −1.95).", "The static permittivity is too unsure to count as a result. A vibration at Γ is imaginary, at 78i cm⁻¹, so in r²SCAN+D3 the crystal would distort, unless zero-point motion or heat holds it. The ions' response holds only at a minimum. Moving the atoms along the vibration at 78i cm⁻¹ would lower the space group to I4/m, R-3 or C2/m, or further, depending on how its components are combined. As calculated, the static permittivity would be 42.0.", "Optical vibrations at Γ, without the longitudinal shift, in cm⁻¹: 78i (×3), 94* (×3), 96 (×3), 187 (×3), 206* (×3), 264* (×3), 379 (×3), 546* (×3), 589 (×2), 835. Those marked * are infrared-active. The lowest one's kinetic energy is 100% O, and the highest one's 100% O. With the field that a long polar wave brings, the polar vibrations reach 708 cm⁻¹ at most, so the highest frequency is still the 835 of one that isn't polar."], "on_the_method": {"caveats": ["The static permittivity is too unsure to count as a result. A vibration at Γ is imaginary, at 78i cm⁻¹, so in r²SCAN+D3 the crystal would distort, unless zero-point motion or heat holds it."]}}, "run_times": {"this_calculation": ["Our DFT code, r²SCAN+D3 DFPT Γ-point phonons, permittivity and Born charges with their ground state (10 atoms, 4×4×4 k-mesh, 4×4×4 k-mesh for the density and further k-points of its own for the field's response): 42 s on 4 vCPUs (Intel Xeon)."]}}